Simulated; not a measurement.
{"formula": "Co4AgGa5", "space_group": "P4/mmm", "property": "magnetic moments under pressure", "method": {"name": "r²SCAN, from cells of slightly less and more volume with the shape and atoms relaxed, at 0 K", "program": "dft", "known_error": "In our tests of r²SCAN on three strongly magnetic metals, the net moment's fall with pressure was within 12% of the measured one in two of them, but three times too small in YFe₂, and in 29 crystals whose d ln m/d ln V was 1 or more, another meta-GGA found no magnetic order in half, and typically differed by a factor of two in the rest."}, "notes": ["The remaining notes are on the crystal's structure and ground state.", "r²SCAN puts the magnetic metals Cr, Fe and Co too low in energy beside many of their compounds, so one that has been made can seem unstable, most of all where that element is among its competing phases.", "r²SCAN can give a metal moments that are too large, or that the real one lacks, and can choose the wrong order."], "values": {"log_moment_slope_with_log_volume": 1.87, "hydrostatic_bulk_modulus_GPa": 146}, "structure": {"cell": {"a": 2.876, "c": 15.303}, "sites": [["Co", "2g", 0, 0, 0.2223], ["Co", "2g", 0, 0, 0.4082], ["Ag", "1a", 0, 0, 0], ["Ga", "1d", 0.5, 0.5, 0.5], ["Ga", "2h", 0.5, 0.5, 0.1322], ["Ga", "2h", 0.5, 0.5, 0.3159]], "relaxed_in": "r²SCAN", "starting_structure": "a calculated one from the Alexandria database"}, "ground_state": {"method": "r²SCAN", "program": "dft", "energy_above_hull_meV_per_atom": 57, "magnetic_order": "antiferromagnetic"}, "notes_on_the_results": {"notes": ["With 2% less and more volume (steps of 0.02 in ln V), and the shape and atoms relaxed, in the same magnetic order, the pressure changes by +3.10 and −2.74 GPa, which is a bulk modulus of 146 GPa. Each 1% of volume changes a by 0.29% and c by 0.42%.", "The integral of the spin density's size, which is 0.37 μB per atom, changes by −3.69% when squeezed and by +3.80% when stretched, so d ln m/d ln V is 1.87."]}, "run_times": {"this_property": ["r²SCAN relaxation in a fixed cell, 5 runs (10 atoms, 676 k-points, spin-polarised): from 26 s (3 steps) to 69 s (4 steps) on 16 vCPUs, summing to 3.7 min."]}}